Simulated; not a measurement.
{"formula": "PdZnIn", "space_group": "Cmcm", "property": "plasma frequency and Fermi velocity", "method": {"name": "r²SCAN", "program": "The DFT code and BoltzTraP2 26.3.1", "known_error": "In our tests on 28 metals, its plasma frequencies missed the measured ones by 13% in the median and were mostly too high, most of all in the magnets Fe and FeSn, at 1.7 and 2.6 times the measured."}, "notes": ["BoltzTraP2 interpolated the bands from 2261 irreducible k-points. The sums over the Fermi surface are at 300 K, without spin–orbit coupling. The plasma frequency is Drude's, unscreened. All electrons are taken to have one mean free path λ, which isn't calculated. Correlations that make electrons heavier are left out."], "values": {"plasma_frequency_eV": 6.28, "rms_fermi_velocity_1e5_m_per_s": 9.7, "resistivity_times_mean_free_path_1e-16_ohm_m2": 12.7, "lowest_plasma_frequency_eV": 5.02, "highest_plasma_frequency_eV": 7.44, "resistivity_times_mean_free_path_along_best_axis_1e-16_ohm_m2": 9.95, "resistivity_times_mean_free_path_along_worst_axis_1e-16_ohm_m2": 17.5}, "structure": {"cell": {"a": 4.133, "b": 9.524, "c": 5.259}, "sites": [["Pd", "4c", 0, 0.4147, 0.25], ["Zn", "4a", 0, 0, 0], ["In", "4c", 0, 0.7098, 0.25]], "relaxed_in": "r²SCAN", "starting_structure": "a calculated one from the Alexandria database"}, "ground_state": {"method": "r²SCAN", "program": "dft", "energy_above_hull_meV_per_atom": 28, "magnetic_order": "none"}, "notes_on_the_results": {"notes": ["The plasma frequency is 7.44 eV along a, 6.14 along c and 5.02 along b, with a root mean square of 6.28. On their own k-mesh, these sums have 0.28 states per eV and atom at the Fermi level.", "The resistivity times λ is 9.95 × 10⁻¹⁶ Ω m² along a, 12.6 along c and 17.5 along b, with a harmonic mean of 12.7."]}, "run_times": {"this_property": ["r²SCAN single point with band energies (6 atoms, 400 k-points, bands at 136 k-points): 20 s on 4 vCPUs (AMD EPYC).", "r²SCAN single point with band energies, 6 runs (6 atoms, 400 k-points): from 7 s (bands at 345 k-points) to 27 s (bands at 2,261 k-points) on 16 vCPUs (AMD EPYC), summing to 78 s.", "BoltzTraP2, band interpolation and Boltzmann transport, 4 runs (6 atoms, 5 bands): from 6 s (136 irreducible k-points) to 35 s (2,261 irreducible k-points) on 4 vCPUs (AMD EPYC), summing to 58 s.", "Together these used 26 vCPU-minutes."]}}